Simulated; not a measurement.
{"series": "Responses to fields and strains: Hf0.5Zr0.5O2 with n Ti on cation sites, in a cell of 32 formula units, as a (111) film at -2% strain", "what_changes": "the number n", "about": "These values are gathered from the members' own records, and the series may have further members that aren't given here. A pair of members is compared in the methods that have both. The methods disagree on it if two put it in opposite orders, each by more than any stated margin, and it's otherwise too close to tell if one is within that margin. Signs are counted likewise. A percentage is null where the mean size is within the margin. Agreement between methods doesn't show that they're right.", "quantities": [{"quantity": "the polar phase's static permittivity normal to the film", "methods_and_checks": ["DFT, for one domain at 0 K, from structures that the learned potential PET-MAD proposed. Each functional has its own relaxations. Against measurements, the static permittivity of stress-free cells in r²SCAN+rVV10 had errors of −31 to +145% (8 values) in HfO2 and its alloys and −11 to +27% (6 values) in ZrO2 and its alloys."], "members": [{"member": "n = 0 (Hf16Zr16O64)", "r²SCAN+rVV10": 23.0, "r²SCAN": 23.8, "PBEsol": 24.4, "LDA": 22.9}, {"member": "n = 2 (Hf15Zr15Ti2O64)", "r²SCAN+rVV10": 24.8, "r²SCAN": 25.7, "PBEsol": 26.3, "LDA": 24.5}, {"member": "n = 4 (Hf14Zr14Ti4O64)", "r²SCAN+rVV10": 26.6, "r²SCAN": 27.8, "PBEsol": 28.1, "LDA": 26.0}], "agreement": {"margin": 0.3, "all methods": {"on_each_member's_sign": {"agree": 3, "disagree": 0}, "on_each_pair's_order": {"agree": 3, "disagree": 0}}, "r²SCAN against r²SCAN+rVV10": {"on_each_member's_sign": {"agree": 3, "disagree": 0}, "on_each_pair's_order": {"agree": 3, "disagree": 0}, "mean_difference": 0.967, "mean_absolute_difference_as_percent_of_the_mean_size": 3.9, "mean_absolute_difference_in_changes_between_members_as_percent_of_their_mean_size": 11.1}, "PBEsol against r²SCAN+rVV10": {"on_each_member's_sign": {"agree": 3, "disagree": 0}, "on_each_pair's_order": {"agree": 3, "disagree": 0}, "mean_difference": 1.47, "mean_absolute_difference_as_percent_of_the_mean_size": 5.9, "mean_absolute_difference_in_changes_between_members_as_percent_of_their_mean_size": 2.8}, "LDA against r²SCAN+rVV10": {"on_each_member's_sign": {"agree": 3, "disagree": 0}, "on_each_pair's_order": {"agree": 3, "disagree": 0}, "mean_difference": -0.333, "mean_absolute_difference_as_percent_of_the_mean_size": 1.3, "mean_absolute_difference_in_changes_between_members_as_percent_of_their_mean_size": 13.9}}}, {"quantity": "the polar phase's e33, in C/m²", "methods_and_checks": ["DFT, for one domain at 0 K, from structures that the learned potential PET-MAD proposed. Each functional has its own relaxations. Signs are for an axis along the polarisation, as counted from the fluorite structure. This quantity wasn't checked against measurements in HfO2 or ZrO2."], "members": [{"member": "n = 0 (Hf16Zr16O64)", "r²SCAN+rVV10": -1.94, "r²SCAN": -1.72, "PBEsol": -1.85, "LDA": -2.11}, {"member": "n = 2 (Hf15Zr15Ti2O64)", "r²SCAN+rVV10": -1.98, "r²SCAN": -1.79, "PBEsol": -1.86, "LDA": -2.11}, {"member": "n = 4 (Hf14Zr14Ti4O64)", "r²SCAN+rVV10": -2.06, "r²SCAN": -2.03, "PBEsol": -1.92, "LDA": -2.12}], "agreement": {"margin": 0.015, "all methods": {"on_each_member's_sign": {"agree": 3, "disagree": 0}, "on_each_pair's_order": {"agree": 0, "disagree": 0, "too_close_to_tell": 3}}, "r²SCAN against r²SCAN+rVV10": {"on_each_member's_sign": {"agree": 3, "disagree": 0}, "on_each_pair's_order": {"agree": 3, "disagree": 0}, "mean_difference": 0.147, "mean_absolute_difference_as_percent_of_the_mean_size": 7.4, "mean_absolute_difference_in_changes_between_members_as_percent_of_their_mean_size": 158.3}, "PBEsol against r²SCAN+rVV10": {"on_each_member's_sign": {"agree": 3, "disagree": 0}, "on_each_pair's_order": {"agree": 2, "disagree": 0, "too_close_to_tell": 1}, "mean_difference": 0.117, "mean_absolute_difference_as_percent_of_the_mean_size": 5.9, "mean_absolute_difference_in_changes_between_members_as_percent_of_their_mean_size": 41.7}, "LDA against r²SCAN+rVV10": {"on_each_member's_sign": {"agree": 3, "disagree": 0}, "on_each_pair's_order": {"agree": 0, "disagree": 0, "too_close_to_tell": 3}, "mean_difference": -0.12, "mean_absolute_difference_as_percent_of_the_mean_size": 6.0, "mean_absolute_difference_in_changes_between_members_as_percent_of_their_mean_size": 91.7}}}, {"quantity": "the polar phase's d33 with its plane clamped, in pm/V", "methods_and_checks": ["DFT, for one domain at 0 K, from structures that the learned potential PET-MAD proposed. Each functional has its own relaxations. Signs are for an axis along the polarisation, as counted from the fluorite structure. This quantity wasn't checked against measurements in HfO2 or ZrO2."], "members": [{"member": "n = 0 (Hf16Zr16O64)", "r²SCAN+rVV10": -3.1, "r²SCAN": -3.34, "PBEsol": -3.06, "LDA": -2.74}, {"member": "n = 2 (Hf15Zr15Ti2O64)", "r²SCAN+rVV10": -2.69, "r²SCAN": -3.05, "PBEsol": -2.54, "LDA": -2.23}, {"member": "n = 4 (Hf14Zr14Ti4O64)", "r²SCAN+rVV10": -3.41, "r²SCAN": -4.58, "PBEsol": -3.18, "LDA": -2.51}], "agreement": {"margin": 0.05, "all methods": {"on_each_member's_sign": {"agree": 3, "disagree": 0}, "on_each_pair's_order": {"agree": 2, "disagree": 1}}, "r²SCAN against r²SCAN+rVV10": {"on_each_member's_sign": {"agree": 3, "disagree": 0}, "on_each_pair's_order": {"agree": 3, "disagree": 0}, "mean_difference": -0.59, "mean_absolute_difference_as_percent_of_the_mean_size": 19.2, "mean_absolute_difference_in_changes_between_members_as_percent_of_their_mean_size": 129.2}, "PBEsol against r²SCAN+rVV10": {"on_each_member's_sign": {"agree": 3, "disagree": 0}, "on_each_pair's_order": {"agree": 3, "disagree": 0}, "mean_difference": 0.14, "mean_absolute_difference_as_percent_of_the_mean_size": 4.6, "mean_absolute_difference_in_changes_between_members_as_percent_of_their_mean_size": 26.4}, "LDA against r²SCAN+rVV10": {"on_each_member's_sign": {"agree": 3, "disagree": 0}, "on_each_pair's_order": {"agree": 2, "disagree": 1}, "mean_difference": 0.573, "mean_absolute_difference_as_percent_of_the_mean_size": 18.7, "mean_absolute_difference_in_changes_between_members_as_percent_of_their_mean_size": 75.0}}}, {"quantity": "the tetragonal phase's static permittivity normal to the film, with its fourfold axis at about 55° to the film's normal", "methods_and_checks": ["DFT, for one domain at 0 K, from structures that the learned potential PET-MAD proposed. Each functional has its own relaxations. Against measurements, the static permittivity of stress-free cells in r²SCAN+rVV10 had errors of −31 to +145% (8 values) in HfO2 and its alloys and −11 to +27% (6 values) in ZrO2 and its alloys."], "members": [{"member": "n = 0 (Hf16Zr16O64)", "note": "In every method the tetragonal cell has distorted with the cell's own period, and only 0% of the Hf and Zr that could have eight bonds keep them. That can halve its permittivity.", "r²SCAN+rVV10": 19.4, "r²SCAN": 19.0, "PBEsol": 19.4, "LDA": 20.4}, {"member": "n = 2 (Hf15Zr15Ti2O64)", "note": "In every method the tetragonal cell has distorted with the cell's own period, and only 3 to 33% of the Hf and Zr that could have eight bonds keep them. That can halve its permittivity.", "r²SCAN+rVV10": 23.3, "r²SCAN": 22.4, "PBEsol": 24.3, "LDA": 26.4}, {"member": "n = 4 (Hf14Zr14Ti4O64)", "note": "In every method the tetragonal cell has distorted with the cell's own period, and only 46 to 50% of the Hf and Zr that could have eight bonds keep them. That can halve its permittivity. The tetragonal phase's ions don't respond linearly to fields of ±1 MV/cm in r²SCAN+rVV10, so its linear values may hold only for much smaller ones.", "r²SCAN+rVV10": 52.9, "r²SCAN": 43.9, "PBEsol": 46.5, "LDA": 31.7}], "agreement": {"margin": 0.3, "all methods": {"on_each_member's_sign": {"agree": 3, "disagree": 0}, "on_each_pair's_order": {"agree": 3, "disagree": 0}}, "r²SCAN against r²SCAN+rVV10": {"on_each_member's_sign": {"agree": 3, "disagree": 0}, "on_each_pair's_order": {"agree": 3, "disagree": 0}, "mean_difference": -3.43, "mean_absolute_difference_as_percent_of_the_mean_size": 10.8, "mean_absolute_difference_in_changes_between_members_as_percent_of_their_mean_size": 25.7}, "PBEsol against r²SCAN+rVV10": {"on_each_member's_sign": {"agree": 3, "disagree": 0}, "on_each_pair's_order": {"agree": 3, "disagree": 0}, "mean_difference": -1.8, "mean_absolute_difference_as_percent_of_the_mean_size": 7.7, "mean_absolute_difference_in_changes_between_members_as_percent_of_their_mean_size": 22.1}, "LDA against r²SCAN+rVV10": {"on_each_member's_sign": {"agree": 3, "disagree": 0}, "on_each_pair's_order": {"agree": 3, "disagree": 0}, "mean_difference": -5.7, "mean_absolute_difference_as_percent_of_the_mean_size": 26.5, "mean_absolute_difference_in_changes_between_members_as_percent_of_their_mean_size": 72.5}}}, {"quantity": "the monoclinic phase's static permittivity normal to the film, with its long axis (when stress-free) at about 55° to the film's normal, its twofold axis at about 55° to the film's normal and the normal within its acute angle", "methods_and_checks": ["DFT, for one domain at 0 K, from structures that the learned potential PET-MAD proposed. Each functional has its own relaxations. Against measurements, the static permittivity of stress-free cells in r²SCAN+rVV10 had errors of −31 to +145% (8 values) in HfO2 and its alloys and −11 to +27% (6 values) in ZrO2 and its alloys."], "members": [{"member": "n = 0 (Hf16Zr16O64)", "note": "In every method the monoclinic cell lies 35 to 40% of the way from the pure phase to the tetragonal phase, so its permittivity can be far from an undistorted one's.", "r²SCAN+rVV10": 20.2, "r²SCAN": 20.4, "PBEsol": 20.9, "LDA": 20.4}, {"member": "n = 2 (Hf15Zr15Ti2O64)", "note": "In every method the monoclinic cell lies 33 to 38% of the way from the pure phase to the tetragonal phase, so its permittivity can be far from an undistorted one's.", "r²SCAN+rVV10": 20.7, "r²SCAN": 20.9, "PBEsol": 21.7, "LDA": 22.1}, {"member": "n = 4 (Hf14Zr14Ti4O64)", "note": "In every method the monoclinic cell lies 30 to 35% of the way from the pure phase to the tetragonal phase, so its permittivity can be far from an undistorted one's.", "r²SCAN+rVV10": 24.8, "r²SCAN": 24.7, "PBEsol": 39.9, "LDA": 24.7}], "agreement": {"margin": 0.2, "all methods": {"on_each_member's_sign": {"agree": 3, "disagree": 0}, "on_each_pair's_order": {"agree": 3, "disagree": 0}}, "r²SCAN against r²SCAN+rVV10": {"on_each_member's_sign": {"agree": 3, "disagree": 0}, "on_each_pair's_order": {"agree": 3, "disagree": 0}, "mean_difference": 0.1, "mean_absolute_difference_as_percent_of_the_mean_size": 0.8, "mean_absolute_difference_in_changes_between_members_as_percent_of_their_mean_size": 6.5}, "PBEsol against r²SCAN+rVV10": {"on_each_member's_sign": {"agree": 3, "disagree": 0}, "on_each_pair's_order": {"agree": 3, "disagree": 0}, "mean_difference": 5.6, "mean_absolute_difference_as_percent_of_the_mean_size": 25.6, "mean_absolute_difference_in_changes_between_members_as_percent_of_their_mean_size": 313.0}, "LDA against r²SCAN+rVV10": {"on_each_member's_sign": {"agree": 3, "disagree": 0}, "on_each_pair's_order": {"agree": 3, "disagree": 0}, "mean_difference": 0.5, "mean_absolute_difference_as_percent_of_the_mean_size": 2.6, "mean_absolute_difference_in_changes_between_members_as_percent_of_their_mean_size": 32.6}}}]}